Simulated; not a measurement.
{"formula": "HfS2", "space_group": "P-3m1", "property": "a dopant's or impurity's charge states, levels and formation energy", "of": {"defect": "interstitial Ru"}, "series": ["Guests between the atoms in HfS2 (P-3m1)", "Ru between the atoms in different crystals"], "results": {"r²SCAN+rVV10": {"method": {"name": "r²SCAN+rVV10 supercell at one k-point, searched from several starting structures in PBEsol, corrected for its size, and set against HSE06's band edges, with the energies of the states that are stable or nearly so from a larger supercell of 108 atoms at four k-points", "program": "VASP 6.6.1 for the supercells and the alignment of the band edges, and our DFT code for the host's permittivities, gap in HSE06 and competing phases, with our own scripts for the search, the relaxations and the size correction", "known_error": "As it's run here, against 10 measured levels of interstitials (all in Si or Ge), this method was 0.08 eV off on average, or 7% of the gap (18% at worst), where guessing mid-gap is 27% off. Any that it didn't find in the gap (2) count as at its edge. That passed our mark. As it's run here, against 33 measured levels of 4d and 5d metals on a site (21 in Si or Ge), this method was 0.18 eV off on average, or 14% of the gap (35% at worst), and mostly too high, where guessing mid-gap is 26% off. Any that it didn't find in the gap (5) count as at its edge. That passed our mark. The tests of the method as it's run here weren't blind: the calculation, and our rules for which values count, were refined after results on those cases had been seen, though nothing was fitted to them. Formation energies were checked only for 8 interstitial 3d metals in Si, and were 0.43 eV (16%) from measured ones on average, and mostly too low.", "formation_energies": "They are VASP's, all lowered by 0.03 eV, which is our DFT code's difference from it on single points at a charge of +2, each with its own elements. That is because VASP's PAW files here are lighter."}, "values": {"host_band_gap_in_HSE06_eV": 1.85, "stable_charges": [2, 1, 0, -1, -2], "transition_levels": [{"charges": "+2/+1", "above_valence_band_eV": 1.47, "below_conduction_band_eV": 0.38}, {"charges": "+1/0", "above_valence_band_eV": 1.56, "below_conduction_band_eV": 0.3}, {"charges": "0/-1", "above_valence_band_eV": 1.57, "below_conduction_band_eV": 0.28}, {"charges": "-1/-2", "above_valence_band_eV": 1.71, "below_conduction_band_eV": 0.15}], "formation_energy_with_fermi_level_at_valence_band_top_eV": {"+4": -1.55, "+3": -1.58, "+2": -1.63, "+1": -0.15, "0": 1.41, "-1": 2.98, "-2": 4.69}, "formation_energy_with_fermi_level_in_mid_gap_eV": 0.23, "growth_for_these_energies": {"favours_the_defect": "most", "chemical_potentials_from_elements_at_0_K_eV": {"Ru": 0.0}, "in_equilibrium_with": ["elemental Ru"]}, "unpaired_electrons": {"+2": 0, "+1": 1, "0": 2, "-1": 1, "-2": 0}}, "bader_charges": {"method": "Bader's partition of r²SCAN+rVV10's density in our DFT code, on VASP's structures and spins, in units of e. They are usually much smaller than formal charges.", "by_the_cell's_charge": {"+2": {"guest": 0.7, "nearest_neighbours": [{"element": "S", "count": 6, "mean_charge": -1.06, "in_the_perfect_crystal": -1.12}]}, "+1": {"guest": 0.62, "nearest_neighbours": [{"element": "S", "count": 6, "mean_charge": -1.09, "in_the_perfect_crystal": -1.12}]}, "0": {"guest": 0.33, "nearest_neighbours": [{"element": "S", "count": 4, "mean_charge": -1.11, "in_the_perfect_crystal": -1.12}]}, "−1": {"guest": 0.18, "nearest_neighbours": [{"element": "S", "count": 4, "mean_charge": -1.12, "in_the_perfect_crystal": -1.12}]}, "−2": {"guest": 0.06, "nearest_neighbours": [{"element": "S", "count": 4, "mean_charge": -1.15, "in_the_perfect_crystal": -1.12}]}}}, "second_code": {"method": "Our DFT code repeated the stable states in r²SCAN+rVV10 as single points on VASP's structures and spins, with its own PAW files and its own energies of the elements. It then searched each for a lower electronic state, with the spin free and the atoms held. The structures, the band edges, any change in a larger supercell and any hydrogen-like estimate are taken from the first calculation, so those aren't checked.", "levels_above_valence_band": {"(+2/+1)": {"VASP_eV": 1.47, "dft_eV": 1.45, "difference_as_percent_of_the_gap": -1.3}, "(+1/0)": {"VASP_eV": 1.56, "dft_eV": 1.55, "difference_as_percent_of_the_gap": -0.4}, "(0/−1)": {"VASP_eV": 1.57, "dft_eV": 1.55, "difference_as_percent_of_the_gap": -1.1}, "(−1/−2)": {"VASP_eV": 1.71, "dft_eV": 1.69, "difference_as_percent_of_the_gap": -0.8}}, "formation_energy_from_the_elements_in_mid_gap": {"VASP_eV": 0.26, "dft_eV": 0.23, "difference_as_percent": -11.7}, "search_by_charge": {"+2": "It found no state more than 0.05 eV lower.", "+1": "It found no state more than 0.05 eV lower.", "0": "It found no state more than 0.05 eV lower.", "−1": "It found no state more than 0.05 eV lower.", "−2": "It found no state more than 0.05 eV lower."}}, "g0w0": {"method": "Our DFT code ran G₀W₀ from r²SCAN, without spin–orbit coupling, on the host's own cell, with a k-mesh of 5×5×3, and on the defect's closed shells, with the supercell's 54 sites and one k-point. A closed shell's quasiparticle gives the level with the atoms held, and our own code corrects that for the cell's size, taking its charge as a point. VASP's energy of the relaxation that follows is added where an electron leaves, and subtracted where one arrives. A level that takes several electrons at once is the mean of its steps. These levels weren't converged in the cell's size or checked against measurements, and a d or f level can depend strongly on the functional from which G₀W₀ starts.", "host's_gap_eV": 2.15, "levels": {"(−1/−2)": {"r²SCAN+rVV10's_level_as_percent_of_HSE06's_gap": 92, "doubt": "Our DFT code warned of this quasiparticle, or it mixes several of r²SCAN's orbitals.", "G₀W₀'s_level_above_its_valence_band_eV": 2.0, "as_percent_of_its_gap": 93, "steps": [{"from_charge": -2, "to_charge": -1, "G₀W₀'s_level_with_the_atoms_held_eV": 1.73, "r²SCAN+rVV10's_relaxation_energy_eV": 0.21, "change_in_a_larger_supercell_eV": 0.06}]}}}}, "HSE06": {"method": {"name": "HSE06 supercell at one k-point, with the atoms relaxed from where r²SCAN+rVV10 left them after a search in PBEsol, and corrected for its size, with r²SCAN+rVV10's changes of energy in a larger supercell of 108 atoms at four k-points", "program": "Our DFT code, after the semilocal runs in VASP 6.6.1, with our own scripts for the search, the relaxations and the size correction", "known_error": "As it's run here, against 9 measured levels of interstitials (all in Si or Ge), this method was 0.13 eV off on average, or 12% of the gap (28% at worst), where guessing mid-gap is 26% off. Any that it didn't find in the gap (2) count as at its edge. That missed our pass mark, since it lacked over a fifth of the levels. It gave no value for 1 more. As it's run here, against 33 measured levels of 4d and 5d metals on a site (21 in Si or Ge), this method was 0.12 eV off on average, or 10% of the gap (32% at worst), and mostly too high, where guessing mid-gap is 26% off. Any that it didn't find in the gap (6) count as at its edge. That passed our mark. The tests of the method as it's run here weren't blind: the calculation, and our rules for which values count, were refined after results on those cases had been seen, though nothing was fitted to them."}, "values": {"host_band_gap_eV": 1.86, "stable_charges": [2, 0, -1], "further_charges_may_be_stable": true, "transition_levels": [{"charges": "+2/0", "above_valence_band_eV": 1.62, "below_conduction_band_eV": 0.24}, {"charges": "0/-1", "above_valence_band_eV": 1.76, "below_conduction_band_eV": 0.1}]}}, "DD-RSH-CAM": {"method": {"name": "DD-RSH-CAM supercell at one k-point, with the atoms relaxed from where r²SCAN+rVV10 left them after a search in PBEsol, and corrected for its size, with r²SCAN+rVV10's changes of energy in a larger supercell of 108 atoms at four k-points", "program": "Our DFT code, after the semilocal runs in VASP 6.6.1, with our own scripts for the search, the relaxations and the size correction", "known_error": "As it's run here, against 9 measured levels of interstitials (all in Si or Ge), this method was 0.23 eV off on average, or 20% of the gap (54% at worst), and mostly too high, where guessing mid-gap is 26% off. Any that it didn't find in the gap (2) count as at its edge. That missed our pass mark, since it lacked over a fifth of the levels. It gave no value for 1 more. As it's run here, against 31 measured levels of 4d and 5d metals on a site (21 in Si or Ge), this method was 0.17 eV off on average, or 13% of the gap (32% at worst), and mostly too high, where guessing mid-gap is 25% off. Any that it didn't find in the gap (6) count as at its edge. That passed our mark. It gave no value for 2 more. The tests of the method as it's run here weren't blind: the calculation, and our rules for which values count, were refined after results on those cases had been seen, though nothing was fitted to them."}, "values": {"host_band_gap_eV": 2.07, "stable_charges": [2, 0, -1], "further_charges_may_be_stable": true, "transition_levels": [{"charges": "+2/0", "above_valence_band_eV": 1.71, "below_conduction_band_eV": 0.35}, {"charges": "0/-1", "above_valence_band_eV": 2.03, "below_conduction_band_eV": 0.03}]}}}, "formation_energy_from_the_elements_in_mid_gap": {"about": "The guest comes from its element at 0 K, and any atom that it replaces returns to its own, so no compound limits their chemical potentials. The Fermi level is in the middle of HSE06's gap, and each method has its own lowest charge there. The elements have r²SCAN's structures and magnetic orders in each method, but for weak moments and moves worth under 0.05 eV, and any change that r²SCAN found in a larger supercell is added in each. Unless it's noted otherwise, the r²SCAN and rev-vdW-DF2 values are VASP's, shifted by our DFT code's difference from it on single points in r²SCAN. The HSE06 value comes from the same code and supercells as its levels, with no dispersion forces. The rev-vdW-DF2 value comes from single points in VASP on r²SCAN's structures and spins, at each charge within 0.5 eV of the lowest in r²SCAN. HSE06's and rev-vdW-DF2's formation energies haven't been checked against measurements. HSE06's value rests on elemental Ru, and a hybrid is poorly suited to a metal with partly filled d bands.", "r²SCAN+rVV10": {"program": "VASP, shifted towards our DFT code", "charge": 2, "energy_eV": 0.23}, "HSE06": {"program": "our DFT code", "charge": 2, "energy_eV": -0.3, "by_charge_with_fermi_level_at_valence_band_top_eV": {"+2": -2.16, "0": 1.08, "−1": 2.84}}, "rev-vdW-DF2": {"program": "VASP, shifted towards our DFT code", "charge": 2, "energy_eV": 0.3}, "agreement": {"on_the_sign": "they disagree", "spread_eV": 0.6, "spread_as_percent_of_the_mean_size": 217}}, "explaining_quantities": {"about": "These are for the first supercell, and the charges that came out stable, except those whose energy is only an estimate. Each functional relaxes from the last one's structure, and stops once it's predicted to gain under 8 meV more (16 in r²SCAN, after its first step), so distances may be a few hundredths of an Å off its own minimum, or still the last one's. One k-point can split bonds that should be equal, by as much as 6% for a soft centre in a narrow gap, and so a splitting of that size doesn't show a real distortion. A guest's move off its site may be false too. Orbitals are Kohn–Sham ones at the supercell's one k-point, which misses the band edges, and count from that functional's own valence-band top with no correction for the cell's charge, so they aren't transition levels. The nearest atoms needn't all be bonded.", "host_band_edges_on_r²SCAN+rVV10's_structure_with_the_mean_potentials_aligned": {"r²SCAN+rVV10": {"valence_band_top_eV": 0.0, "conduction_band_bottom_eV": 1.35}, "HSE06": {"valence_band_top_eV": -0.3, "conduction_band_bottom_eV": 1.55}}, "host_static_permittivity_in_r²SCAN_principal_values": [5.4, 35.5, 35.5], "r²SCAN+rVV10": {"moments_and_shares": "within VASP's atomic spheres", "by_charge": {"+2": {"nearest_atoms_Å": {"S": [2.46, 2.46, 2.47, 2.46, 2.47, 2.47], "Hf": [3.02, 3.03]}, "the_cell's_moment_μB": 0, "highest_filled_orbital": {"eV": -0.01, "percent_on_the_guest": 58}, "lowest_empty_orbital": {"eV": 1.36, "percent_on_the_guest": 26}}, "+1": {"nearest_atoms_Å": {"S": [2.46, 2.46, 2.48, 2.48, 2.5, 2.5], "Hf": [3.01, 3.02]}, "largest_move_of_a_host_atom_Å": 0.13, "the_cell's_moment_μB": 1, "moment_on_the_guest_μB": 0.35, "highest_filled_orbital": {"eV": 1.18, "percent_on_the_guest": 34}, "lowest_empty_orbital": {"eV": 1.44, "percent_on_the_guest": 25}}, "0": {"nearest_atoms_Å": {"S": [2.32, 2.33, 2.34, 2.41]}, "largest_move_of_a_host_atom_Å": 0.15, "the_cell's_moment_μB": 2, "moment_on_the_guest_μB": 1.51, "highest_filled_orbital": {"eV": 0.48, "percent_on_the_guest": 40}, "lowest_empty_orbital": {"eV": 1.41, "percent_on_the_guest": 39}}, "-1": {"nearest_atoms_Å": {"S": [2.31, 2.32, 2.32, 2.37], "Hf": [2.88]}, "largest_move_of_a_host_atom_Å": 0.17, "the_cell's_moment_μB": 1, "moment_on_the_guest_μB": 0.9, "highest_filled_orbital": {"eV": 1.2, "percent_on_the_guest": 56}, "lowest_empty_orbital": {"eV": 1.46, "percent_on_the_guest": 11}}, "-2": {"nearest_atoms_Å": {"S": [2.29, 2.31, 2.32, 2.33]}, "largest_move_of_a_host_atom_Å": 0.16, "the_cell's_moment_μB": 0, "highest_filled_orbital": {"eV": 1.17, "percent_on_the_guest": 56}, "lowest_empty_orbital": {"eV": 1.49, "percent_on_the_guest": 5}}}}, "HSE06": {"moments_and_shares": "Hirshfeld's and Voronoi's, in our DFT code", "by_charge": {"+2": {"nearest_atoms_Å": {"S": [2.44, 2.44, 2.45, 2.45, 2.45, 2.45], "Hf": [3.03, 3.03]}, "the_cell's_moment_μB": 0, "highest_filled_orbital": {"eV": -0.07, "percent_on_the_guest": 25}, "lowest_empty_orbital": {"eV": 1.95, "percent_on_the_guest": 10}}, "0": {"nearest_atoms_Å": {"S": [2.32, 2.33, 2.34, 2.42]}, "largest_move_of_a_host_atom_Å": 0.15, "the_cell's_moment_μB": 2, "moment_on_the_guest_μB": 1.58, "highest_filled_orbital": {"eV": 0.54, "percent_on_the_guest": 30}, "lowest_empty_orbital": {"eV": 1.99, "percent_on_the_guest": 3}}, "-1": {"nearest_atoms_Å": {"S": [2.31, 2.31, 2.32, 2.38], "Hf": [2.84, 2.88]}, "largest_move_of_a_host_atom_Å": 0.17, "the_cell's_moment_μB": 1, "moment_on_the_guest_μB": 0.85, "highest_filled_orbital": {"eV": 1.27, "percent_on_the_guest": 48}, "lowest_empty_orbital": {"eV": 1.95, "percent_on_the_guest": 2}}}}, "DD-RSH-CAM": {"moments_and_shares": "Hirshfeld's and Voronoi's, in our DFT code", "by_charge": {"+2": {"nearest_atoms_Å": {"S": [2.45, 2.45, 2.45, 2.45, 2.45, 2.45], "Hf": [3.04, 3.05]}, "the_cell's_moment_μB": 0, "highest_filled_orbital": {"percent_on_the_guest": 19}, "lowest_empty_orbital": {"eV": 2.18, "percent_on_the_guest": 8}}, "0": {"nearest_atoms_Å": {"S": [2.33, 2.34, 2.35, 2.42]}, "largest_move_of_a_host_atom_Å": 0.15, "the_cell's_moment_μB": 2, "moment_on_the_guest_μB": 1.77, "highest_filled_orbital": {"eV": 0.62, "percent_on_the_guest": 29}, "lowest_empty_orbital": {"eV": 2.21, "percent_on_the_guest": 1}}, "-1": {"nearest_atoms_Å": {"S": [2.31, 2.31, 2.32, 2.37], "Hf": [2.85]}, "largest_move_of_a_host_atom_Å": 0.16, "the_cell's_moment_μB": 1, "moment_on_the_guest_μB": 1.03, "highest_filled_orbital": {"eV": 1.32, "percent_on_the_guest": 45}, "lowest_empty_orbital": {"eV": 2.17, "percent_on_the_guest": 2}}}}}, "structure": {"host": {"relaxed_in": "r²SCAN+rVV10", "relaxed_by": "our DFT code", "cell": {"a": 3.63, "c": 5.88}, "sites": [["Hf", "1a", 0, 0, 0], ["S", "2d", "1/3", "2/3", 0.2446]], "starting_structure": "a calculated one from the Materials Project"}, "defect_in_r²SCAN+rVV10": {"supercell_vectors_Å": [[10.891, 0.0, 0.0], [5.446, 9.432, 0.0], [0.0, 0.0, 11.76]], "the_16_nearest_atoms_from_the_guest_by_charge_Å": {"+2": [["S", 1.75, 1.01, 1.4], ["S", -1.75, -1.01, -1.4], ["S", 0.01, 2.03, -1.4], ["S", -0.01, -2.02, 1.41], ["S", -1.76, 1.01, 1.41], ["S", 1.76, -1.0, -1.41], ["Hf", 0.01, 0.01, -3.02], ["Hf", -0.01, 0.0, 3.03], ["S", 3.61, -2.08, 1.42], ["S", 0.01, -4.17, -1.41], ["S", -3.61, 2.08, -1.41], ["S", -0.01, 4.17, 1.42], ["S", 3.63, 2.09, -1.41], ["S", -3.62, -2.09, 1.42], ["Hf", 1.79, 3.15, 2.88], ["Hf", -1.79, -3.16, -2.87]], "+1": [["S", -1.75, -1.02, -1.4], ["S", 1.75, 1.02, 1.4], ["S", -1.76, 1.01, 1.41], ["S", 1.76, -1.01, -1.41], ["S", 0.01, 2.05, -1.43], ["S", 0.0, -2.05, 1.44], ["Hf", 0.01, 0.02, -3.01], ["Hf", -0.01, -0.02, 3.02], ["S", 0.01, -4.17, -1.42], ["S", -0.01, 4.17, 1.42], ["S", 3.61, -2.1, 1.42], ["S", -3.61, 2.1, -1.42], ["S", 3.63, 2.1, -1.42], ["S", -3.63, -2.1, 1.42], ["Hf", 3.62, -0.04, 2.87], ["Hf", -3.62, 0.04, -2.87]], "0": [["S", 1.92, 1.1, -0.7], ["S", -1.93, 1.11, -0.69], ["S", 0.0, -2.24, -0.68], ["S", -0.03, -0.03, 2.4], ["Hf", -1.77, -1.04, -2.1], ["Hf", 1.77, -1.04, -2.12], ["Hf", 0.0, 2.04, -2.13], ["S", -0.01, -0.02, -3.63], ["S", -0.01, 4.16, -0.71], ["S", 3.61, -2.1, -0.7], ["S", -3.63, -2.11, -0.7], ["S", 1.77, 3.1, 2.32], ["S", 3.58, -0.04, 2.32], ["S", -1.83, 3.1, 2.32], ["S", 1.79, -3.16, 2.32], ["S", -3.64, -0.04, 2.32]], "-1": [["S", -1.89, 1.16, -0.64], ["S", 0.06, -2.22, -0.65], ["S", 1.92, 1.12, -0.65], ["S", 0.05, 0.01, 2.37], ["Hf", -1.74, -1.0, -2.07], ["Hf", 1.79, -1.01, -2.07], ["Hf", 0.02, 2.06, -2.07], ["S", 0.03, 0.02, -3.61], ["S", -3.6, -2.07, -0.68], ["S", -3.56, 0.02, 2.33], ["S", 3.65, -2.08, -0.68], ["S", 0.03, 4.2, -0.67], ["S", -1.75, -3.11, 2.33], ["S", -1.75, 3.17, 2.33], ["S", 1.87, -3.11, 2.33], ["Hf", -1.76, -1.03, 3.81]], "-2": [["S", -1.88, 1.14, -0.65], ["S", 0.06, -2.22, -0.64], ["S", 0.16, 0.03, 2.32], ["S", 1.95, 1.12, -0.63], ["Hf", -1.73, -1.01, -2.05], ["Hf", 0.04, 2.04, -2.05], ["Hf", 1.79, -1.01, -2.04], ["S", 0.04, 0.01, -3.6], ["Hf", -1.71, -1.02, 3.66], ["S", -3.59, -2.09, -0.68], ["S", -3.56, 0.03, 2.29], ["S", -1.72, -3.14, 2.29], ["S", 0.04, 4.2, -0.68], ["S", 3.68, -2.09, -0.68], ["S", -1.72, 3.16, 2.32], ["Hf", 0.09, 2.11, 3.76]]}}}, "notes": {"on all the methods": ["Charges from +4 to −2 were calculated, in a supercell of 54 atoms whose images lie 10.9 Å apart. There, at one mean-value k-point, away from Γ, VASP relaxed 131 defect structures with PBEsol, and then, with r²SCAN+rVV10, the best at each charge that the defect held. A relaxation stops, often at its first step in the second functional, once it is predicted to gain under 4 meV more in the first or 8 meV in the second (16 after its first step), and that gain is counted. One that runs out of steps may have up to 50 meV left. The size correction (after Kumagai and Oba) uses a static permittivity of 5 to 36 by axis. Of the structures in PBEsol, 84 began from random places, at charges of +4, +3, +2, +1, 0, −1 and −2, and 13 of these came to no usable end. Where PBEsol left other forms near the best there, the lowest few were relaxed in r²SCAN+rVV10 too. Last, eight in PBEsol began from the best structure of a nearby charge. That stage, with its finds carried to nearby charges, lowered the first supercell's own state by 0.48 eV at +4, 0.27 eV at +3 and 0.12 eV at 0. Since the first supercell's size can decide between close structures, four more of them, at charges of +4, +3, +2 and −2, were relaxed in r²SCAN+rVV10 in a larger one too. Of those, one gave no usable energy. No clearly lower state came of that.", "Only its likeliest places and some random ones were calculated, so a lower one may have been missed.", "A guest that takes a host atom's site, and leaves that atom between the others, can count as this defect too, but the search often misses such forms. The values aren't compared with those of the two as separate defects, which may cost less.", "At a charge of +4 and +3 the larger supercell changed the energy by far more than is usual, so the two cells may have relaxed to different structures, and the energies and levels there are less sure.", "Only the nearest neighbours are listed, so longer bonds may be left out.", "Every value leaves out spin–orbit coupling, which in r²SCAN+rVV10 hardly changes the host's gap.", "The host was relaxed with its symmetry kept. On a coarser k-mesh that both codes took, VASP's gap with the supercell's PAW files differs from our DFT code's in HSE06 by −0.019 eV (−1.0%), and in DD-RSH-CAM by −0.070 eV (−3.4%). The conduction-band bottom is set by our DFT code's gap, so depths below it from VASP's cells would change by as much against VASP's own.", "DD-RSH-CAM's share of exact exchange comes from the electronic permittivity in r²SCAN, and wasn't made self-consistent. Fitted to the screening in the random-phase approximation on r²SCAN's bands, its inverse range is 1.31 Å⁻¹.", "The search can still miss a lower structure. In 91 settled defects of a random sample, twelve further random starting structures at each charge that they held lowered the least energy at some Fermi level by over 0.1 eV in 11, in r²SCAN's first supercell. The median of those falls was 0.4 eV (17% of the gap), and the largest 1.9 eV. Counting unstable charges too, 27 of 424 states fell by over 0.1 eV. This record's values include no such further random structures.", "At a charge of +4, +3 and 0, the stage with random starts replaced the search's earlier state, for a gain of under 0.5 eV. That earlier state may not have gone on to any larger supercell or hybrid, where it could be the lower. ", "To scale any error here, 0.1 eV is 5.4% of this crystal's gap in HSE06. The tests and other runs of ours that the methods' notes cite mostly used earlier builds of the programs."], "on r²SCAN+rVV10": ["Aligned by the mean electrostatic potential, HSE06's valence-band top lies 0.30 eV below r²SCAN+rVV10's, and its conduction-band bottom 0.20 eV above r²SCAN+rVV10's, whose gap is 1.35 eV with the supercell's settings. Unless it is said below, a deep level stays put while those edges move, so its depth changes by that edge's shift.", "With r²SCAN+rVV10, VASP also relaxed the states that are stable or nearly so in a larger supercell, of 108 atoms whose images lie 13.9 Å apart, and corrected them likewise. That changed their energies by +1.57 eV at +4, +1.11 eV at +3, +0.36 eV at +2, +0.21 eV at +1, 0.00 eV at 0, −0.04 eV at −1 and +0.02 eV at −2. In that cell they and the perfect crystal were last relaxed with four k-points in place of one, which by itself changed their energies by up to 0.01 eV. The results include those changes, while the structures and the relaxation that follows a capture are the first cell's. Any other charge takes the change of the nearest one that was repeated. Counting from the valence-band top, the first cell alone gave (+4/+3) at 0.42 eV; (+3/+2) at 0.71 eV; (+2/+1) at 1.62 eV; (+1/−2) at 1.68 eV. A still larger cell might move (+2/+1), (+1/0) and the formation energy by up to as much again, either way.", "At a charge of +2, it has 6 S at 2.46 Å. At a charge of +1, with one unpaired electron and 45% of the atoms' spin on one Ru, it has 6 S at 2.46 to 2.50 Å. At a charge of 0, with two unpaired electrons and 82% of the atoms' spin on one Ru, it has 4 S at 2.32 to 2.41 Å. At a charge of −1, with one unpaired electron and 79% of the atoms' spin on one Ru, it has 4 S at 2.31 to 2.37 Å. At a charge of −2, it has 4 S at 2.29 to 2.33 Å.", "Of that relaxation, 0.23 eV is the correction for the cell's size, mostly for the ions' polarisation beyond it. The motion and its forces are only those within the cell. By the forces that set off that motion, the phonons' mean energy is 35 meV, and so the Huang–Rhys factor is 9.2. That makes the band 0.25 eV wide at half its height in the cold, and 0.32 eV at 300 K. The two states' parabolas cross 1.1 eV up, which is the classical barrier to capture without light. Any error in HSE06's gap passes into these energies. Stiff modes rule the phonons' mean energy, so the Huang–Rhys factor is a lower bound. This isn't the light of a transition within Ru's own d or f shells, which wasn't calculated. In our tests of an earlier version of this method in GaN, emission peaks were 0.15 to 0.9 eV too low, or 4 to 26% of its gap.", "Where Ru has a partly filled d or f shell, its levels are less sure, since r²SCAN misplaces such a shell. That near the conduction-band bottom, and at so high a charge, (−1/−2) may not lie in the gap at all, given the error of the correction for the cell's size.", "With the Fermi level less than 0.81 eV above the valence-band top its energy is below zero, so it would form until it had pushed the Fermi level back.", "The level (−1/−2) lies inside r²SCAN's own conduction band, and would leave the gap if it moved with that edge to HSE06's. The charges +1, 0 and −1 are stable by 0.07 eV at most, which is within this method's error, so they may not all be stable.", "The chemical potentials rest on energies at 0 K in r²SCAN+rVV10, by our DFT code, of the elements, the host and any competing phases, each relaxed within its symmetry and searched for lower magnetic states in small cells. Those phases were picked from lists of known and predicted crystals by earlier calculations and learned potentials' estimates, so one may have been missed. Unmeasured cells that seem to be only the host with a little of the guest weren't counted."], "on HSE06": ["Our DFT code then relaxed the perfect cell and eight of the defect's structures in HSE06, on the same lattice but without dispersion forces. The perfect cell's atoms moved by up to 0.01 Å, which gained 0.01 eV, and the defect's structures were given the same moves beforehand. The valence-band top and the gap of 1.86 eV are HSE06's by our DFT code for the crystal's own cell, whose atoms were relaxed likewise, but on a k-mesh and with its symmetry kept. That widened the gap by 0.01 eV.", "At each structure's end our DFT code searched for a lower electronic state, with the net spin free. The atoms were held in that search, so it can miss a state that is lower only once they have moved. At a charge of −2 it found a state 0.04 eV lower, with a net moment of 0.0 μB, which isn't counted, since a carrier is in a band or a wide orbital there, which gains too much by exchange with itself in so small a cell.", "With r²SCAN+rVV10, VASP also relaxed the states that are stable or nearly so in a larger supercell, of 108 atoms whose images lie 13.9 Å apart, and corrected them likewise. That changed their energies by +1.57 eV at +4, +1.11 eV at +3, +0.36 eV at +2, +0.21 eV at +1, 0.00 eV at 0, −0.04 eV at −1 and +0.02 eV at −2. In that cell they and the perfect crystal were last relaxed with four k-points in place of one, which by itself changed their energies by up to 0.01 eV. HSE06 wasn't run in that cell, and its energies at those charges are given the same changes. A still larger cell might move a level by up to as much again, either way. Any other charge takes the change of the nearest one that was repeated.", "As the Fermi level rises through the gap, the defect's charge goes from +2 to 0, then −1. (+2/0) lies 1.62 eV above the valence-band top and 0.24 eV below the conduction-band bottom. It takes more than one electron at once, but there the charge +1 lies 0.01 eV higher, so near that a negative U isn't shown. (0/−1) lies 1.76 eV above the valence-band top and 0.10 eV below the conduction-band bottom.", "At a charge of +2, it has 6 S at 2.45 Å. At a charge of 0, with two unpaired electrons and 76% of the atoms' spin on one Ru, it has 4 S at 2.32 to 2.42 Å. At a charge of −1, with one unpaired electron and 77% of the atoms' spin on one Ru, it has 4 S at 2.31 to 2.38 Å.", "The defect's own relaxation in HSE06 gained 0.05 eV at +4, 0.04 eV at +3, 0.02 eV at +2, 0.03 eV at +1, 0.03 eV at 0, 0.03 eV at −1 and 0.03 eV at −2.", "The following capture's numbers are only for information, and aren't settled, since one of its two states isn't counted as stable. At a charge of 0 the defect can capture a hole from the valence-band top, which frees 1.61 eV. Of that relaxation, 0.19 eV is the correction for the cell's size, mostly for the ions' polarisation beyond it. The motion and its forces are only those within the cell. An atom moves by 1.5 Å or more, even to the nearest copy of the final structure. Any error in HSE06's gap passes into these energies. So this capture's relaxation probably includes a step from one well to another, which one pair of parabolas doesn't describe, and no phonon energy, Huang–Rhys factor, barrier or width is given. This capture is at the level (+1/0), 1.61 eV above the valence-band top and 0.26 eV below the conduction-band bottom. That isn't among the levels above, since the state at a charge of +1 misses being stable by 0.01 eV where it comes nearest. In that state, with one unpaired electron and 37% of the atoms' spin on one Ru, it has 6 S at 2.45 to 2.50 Å.", "Where Ru has a partly filled d or f shell, its levels are less sure, since its starting structures and spins come from semilocal functionals, and a hybrid too can misplace such a shell.", "The level (0/−1) lies so near the conduction-band bottom that the charge −1 may not be stable."], "on DD-RSH-CAM": ["Our DFT code then relaxed the perfect cell and eight of the defect's structures in DD-RSH-CAM, on the same lattice but without dispersion forces. The perfect cell's atoms moved by up to 0.01 Å, which gained 0.02 eV, and the defect's structures were given the same moves beforehand. The valence-band top and the gap of 2.07 eV are DD-RSH-CAM's by our DFT code for the crystal's own cell, whose atoms were relaxed likewise, but on a k-mesh and with its symmetry kept. That hardly changed the gap. DD-RSH-CAM's share of exact exchange falls from 100% at short range to 13% at long range, which is the inverse of the crystal's electronic permittivity, and is half way between at 0.4 Å. Where a band edge is made of d levels whose shell isn't full, DD-RSH-CAM's gap can be far too wide: by 1 to 3 eV in the monoxides from MnO to NiO (Liu et al., 2020, J. Phys.: Condens. Matter 32, 015502). In our tests it is 0.7 eV too wide in TiO₂, whose shell is empty, and in LiCoO₂, whose cobalt has no moment, it is 6.5 eV where HSE06 gives 4.2.", "At each structure's end our DFT code searched for a lower electronic state, with the net spin free. The atoms were held in that search, so it can miss a state that is lower only once they have moved. At a charge of −2 it found a state 0.13 eV lower, with a net moment of 0.0 μB, which isn't counted, since a carrier is in a band or a wide orbital there, which gains too much by exchange with itself in so small a cell.", "With r²SCAN+rVV10, VASP also relaxed the states that are stable or nearly so in a larger supercell, of 108 atoms whose images lie 13.9 Å apart, and corrected them likewise. That changed their energies by +1.57 eV at +4, +1.11 eV at +3, +0.36 eV at +2, +0.21 eV at +1, 0.00 eV at 0, −0.04 eV at −1 and +0.02 eV at −2. In that cell they and the perfect crystal were last relaxed with four k-points in place of one, which by itself changed their energies by up to 0.01 eV. DD-RSH-CAM wasn't run in that cell, and its energies at those charges are given the same changes. A still larger cell might move a level by up to as much again, either way. Any other charge takes the change of the nearest one that was repeated.", "As the Fermi level rises through the gap, the defect's charge goes from +2 to 0, then −1. (+2/0) lies 1.71 eV above the valence-band top and 0.35 eV below the conduction-band bottom. It takes more than one electron at once, but there the charge +1 lies 0.04 eV higher, so near that a negative U isn't shown. (0/−1) lies 2.03 eV above the valence-band top and 0.03 eV below the conduction-band bottom.", "That puts (+2/+1) 0.38 eV, (+1/0) 0.29 eV, (0/−1) 0.28 eV and (−1/−2) 0.15 eV below HSE06's conduction-band bottom.", "At a charge of +2, it has 6 S at 2.45 Å. At a charge of 0, with two unpaired electrons and 78% of the atoms' spin on one Ru, it has 4 S at 2.33 to 2.42 Å. At a charge of −1, with one unpaired electron and 74% of the atoms' spin on one Ru, it has 4 S at 2.31 to 2.37 Å.", "The defect's own relaxation in DD-RSH-CAM gained 0.05 eV at +4, 0.04 eV at +3, 0.02 eV at +2, 0.02 eV at +1, 0.02 eV at 0, 0.02 eV at −1 and 0.03 eV at −2.", "The following capture's numbers are only for information, and aren't settled, since one of its two states isn't counted as stable. At a charge of 0 the defect can capture a hole from the valence-band top, which frees 1.67 eV. Of that relaxation, 0.19 eV is the correction for the cell's size, mostly for the ions' polarisation beyond it. The motion and its forces are only those within the cell. An atom moves by 1.5 Å or more, even to the nearest copy of the final structure. Any error in DD-RSH-CAM's gap passes into these energies. So this capture's relaxation probably includes a step from one well to another, which one pair of parabolas doesn't describe, and no phonon energy, Huang–Rhys factor, barrier or width is given. This capture is at the level (+1/0), 1.67 eV above the valence-band top and 0.40 eV below the conduction-band bottom. That isn't among the levels above, since the state at a charge of +1 misses being stable by 0.04 eV where it comes nearest. In that state, with one unpaired electron and 40% of the atoms' spin on one Ru, it has 6 S at 2.45 to 2.50 Å.", "Where Ru has a partly filled d or f shell, its levels are less sure, since its starting structures and spins come from semilocal functionals, and a hybrid too can misplace such a shell.", "The level (0/−1) lies so near the conduction-band bottom that the charge −1 may not be stable."]}, "run_times": ["HSE06 single point, with a search for lower states, in our DFT code, 2 runs (54 to 55 atoms): 369 to 806 s each on 8 vCPUs (AMD EPYC).", "HSE06 relaxation, with a search for lower states, in our DFT code, 10 runs (54 to 55 atoms): 183 to 5,538 s each on 8 vCPUs (AMD EPYC, Intel Xeon).", "HSE06 band edges of the host in our DFT code, 2 runs (3 atoms): 8 to 14 s each on 16 vCPUs (AMD EPYC, Intel Xeon).", "HSE06 relaxation of the host's own cell in our DFT code (3 atoms): 13 s on 8 vCPUs (Intel Xeon).", "DD-RSH-CAM single point, with a search for lower states, in our DFT code, 2 runs (54 to 55 atoms): 751 to 1,456 s each on 8 vCPUs (AMD EPYC, Intel Xeon).", "DD-RSH-CAM relaxation, with a search for lower states, in our DFT code, 10 runs (54 to 55 atoms): 277 to 5,629 s each on 8 vCPUs (AMD EPYC, Intel Xeon).", "DD-RSH-CAM band edges of the host in our DFT code, 2 runs (3 atoms): 10 to 20 s each on 16 vCPUs (AMD EPYC, Intel Xeon).", "DD-RSH-CAM relaxation of the host's own cell in our DFT code (3 atoms): 11 s on 8 vCPUs (AMD EPYC).", "HSE06 single point of a reference in our DFT code (2 atoms): 35 s on 8 vCPUs (AMD EPYC).", "r²SCAN+rVV10 single point, with a search for lower states, in our DFT code, 6 runs (54 to 55 atoms): 51 to 387 s each on 8 vCPUs (AMD EPYC, Intel Xeon).", "r²SCAN+rVV10 single point of a reference in our DFT code (2 atoms): 4 s on 8 vCPUs (AMD EPYC).", "G₀W₀ of the host in our DFT code (3 atoms): 27 s on 16 vCPUs (Intel Xeon).", "G₀W₀ of a doped supercell in our DFT code (55 atoms): 164 s on 16 vCPUs (Intel Xeon)."]}